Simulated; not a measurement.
{"formula": "Mn3SnGe2", "space_group": "P6/mmm", "property": "magnetic ground state among collinear orders", "method": {"name": "r²SCAN", "program": "dft", "known_error": "On metals of V to Ni other than oxides and halides in our tests, it told rightly whether a magnet has a net moment or is an antiferromagnet in 82 of 96, made strong magnets' net moments 14% too large on average, and gave moments to 13 of 22 that have no magnetic order. Its competing phases and elements may have used one too. Put on one zero, their energies agreed within 0.13 meV per atom in nine of ten, but about one magnetic run in fifty ended in another state."}, "notes": ["The moments are spins alone, and a site's is that within a sphere whose radius is about 0.4 of its atom's shortest bond.", "The values with spin–orbit coupling rest on a further run, with no atom moved and the spins started along c. All the others leave it out.", "r²SCAN puts grey tin, the reference for Sn, about 0.1 eV per atom too far below white tin, the metal (against the real difference in Mehl et al., arXiv:2010.07168). So a metal's formation energy can be about 0.1 eV too high for each Sn atom, as our fit to measured intermetallics also finds, with a wide scatter. That changes its energy above the hull only where elemental Sn is a competing phase.", "r²SCAN can give a metal moments that are too large, or that the real one lacks, and can choose the wrong order.", "r²SCAN's large moments on Mn made several metals' volumes over 5% too large in our tests."], "caution": "Some of these results are doubtful; see the notes after them.", "structure": {"cell": {"a": 5.437, "c": 4.007}, "sites": [["Mn", "3f", 0.5, 0, 0], ["Sn", "1a", 0, 0, 0], ["Ge", "2d", "1/3", "2/3", 0.5]], "relaxed_in": "r²SCAN", "starting_structure": "a calculated one from the Open Quantum Materials Database"}, "values": {"magnetic_order": "antiferromagnetic", "kind_of_order_is_decided_in_this_method": true, "net_moment_μB_per_formula_unit": 0.0, "site_moments_μB": {"Mn": [3.24, -3.24, 3.05, -3.05], "Sn": [0.08, -0.08], "Ge": [0.13, -0.13, 0.07, -0.07]}, "with_spin_orbit": {"sizes_of_spin_moments_μB": {"Mn": {"from": 3.05, "to": 3.23}}}, "without_it_on_the_same_k_points": {"sizes_of_spin_moments_μB": {"Mn": {"from": 3.06, "to": 3.24}}}, "list_of_orders": [{"order": "the ground state's order (spins opposed in 1/3 of the Mn–Mn pairs at 2.72 Å, none at 4.01 Å and 2/3 at 4.71 Å)", "energy_meV_per_magnetic_atom": -52}, {"order": "parallel spins", "energy_meV_per_magnetic_atom": 0}, {"order": "spins opposed in 2/3 of the Mn–Mn pairs at 2.72 Å, none at 4.01 Å and 1/3 at 4.71 Å", "energy_meV_per_magnetic_atom": 18.3}, {"order": "spins opposed in 2/3 of the Mn–Mn pairs at 2.72 Å, none at 4.01 Å and 2/3 at 4.71 Å", "energy_meV_per_magnetic_atom": 25}]}, "ground_state": {"method": "r²SCAN", "program": "dft", "energy_above_hull_meV_per_atom": 82}, "notes_on_the_results": {"notes": ["By their coarse meshes of k-points, the list's energies can be several meV off.", "Spins are opposed in 1/3 of the Mn–Mn pairs at 2.72 Å. The spins form (100) layers 2.4 Å apart, two up and two down.", "This is the lowest state found from 22 collinear starts. The list's distances and energies, per Mn, are from rougher runs with fewer k-points, on one structure close to the final one. With the two compared states relaxed and with the full k-points, this state lies 17.4 meV per Mn below parallel spins. The list leaves out further states, from +37 up.", "In its magnetic order, a distortion strains the crystal by up to 0.5% and shifts atoms by up to 0.06 Å, which is averaged out in the structure that is given."]}}